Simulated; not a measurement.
{"formula": "U3Fe2Ge7", "space_group": "Cmmm", "property": "relaxed structure and formation energy", "method": {"name": "r²SCAN", "program": "dft", "known_error": "On compounds of Pa to Cm in our tests, with or without rVV10, it missed over 50 measured formation enthalpies by 0.07 to 0.08 eV per atom and 147 volumes by 2.2% on average."}, "notes": ["A learned potential took the relaxation's first steps, and DFT finished it. No distortion of lower symmetry was looked for, except any that an order of spins or orbitals brings, so the crystal may be unstable against one.", "The values with spin–orbit coupling rest on a further run, with no atom moved and the spins started along c. All the others leave it out. With Pa to Cm we haven't tested the coupling's effect on the formation energy against measurement, and it can differ much between functionals and between programs.", "The hull is built from a list of measured and predicted phases of these elements, in the same method. Most of those were relaxed by a learned potential and then loosely by DFT, which in a few left the potential's cell as it was.", "In our tests the cohesive energies of 22 transition metals missed by 0.4 eV per atom on average, and a compound carries its elements' errors in proportion.", "In our tests the cohesive energies of Th to Cm missed by up to 1 eV per atom.", "The states at the Fermi level are averaged over about 0.1 eV.", "A label such as U1 counts that element's sites, in the structure's order.", "Our list of phases has no other structure of this formula, so none was compared.", "r²SCAN puts the magnetic metals Cr, Fe and Co too low in energy beside many of their compounds, so one that has been made can seem unstable, most of all where that element is among its competing phases. In our tests, the formation energies of CoSb, Co₂P, Zr₂Co, HfCo₂, FeGe, FeSi and Cr₃Si lay about 0.1 to 0.2 eV per atom above measured ones, but those of Pt's alloys with Cr or Fe (CrPt₃, FePt, FePt₃ and Fe₃Pt) lay about as far below.", "A partly filled 5f shell has several states in r²SCAN, and a calculation can end in one that is up to 0.1 eV per atom above the lowest, with another gap and another ranking of the magnetic orders. In our tests, r²SCAN's volumes for metals with moments on uranium ran from 4% too small to 7% too large.", "The moments on uranium are the spins alone, without the orbital moment, which opposes the spin and is usually as large or larger. The real moments on uranium, and their order, may be quite different, and in many such metals they vanish.", "Uranium has no stable isotope, so this crystal is radioactive.", "DFT can miss strong correlation in the 5f bands of uranium, so the real states at the Fermi level may be quite different.", "r²SCAN can give a metal moments that are too large, or that the real one lacks, and can choose the wrong order."], "values": {"formation_energy_eV_per_atom": -0.311, "energy_above_hull_meV_per_atom": 9, "cohesive_energy_eV_per_atom": 4.72, "band_gap_eV": 0.0, "states_at_fermi_level_per_eV_per_atom": 0.6, "unenhanced_sommerfeld_coefficient_mJ_per_K2_per_mol_of_atoms": 1.41, "density_g_per_cm3": 9.96, "volume_Å3_per_atom": 18.53, "magnetic_order": "ferrimagnetic", "kind_of_order_is_decided_in_this_method": true, "net_moment_μB_per_formula_unit": 4.6, "formation_energy_with_spin_orbit_eV_per_atom": -0.315, "band_gap_with_spin_orbit_eV": 0.0, "states_at_fermi_level_with_spin_orbit_per_eV_per_atom": 0.65, "dimensions_of_bonding": 3, "is_polar": false, "nearest_neighbours_Å": {"Fe–Ge": 2.31, "U–Ge": 2.97}, "neighbours": {"U1": "12 Ge (4 at 2.97, 4 at 3.00 and 4 at 3.05 Å) and 2 Fe at 3.16 Å", "U2": "10 Ge at 3.11 to 3.25 Å and 4 Fe at 3.31 Å", "Fe": "5 Ge (2 at 2.31, 2 at 2.34 and 1 at 2.36 Å) and 5 U (1 at 3.16 and 4 at 3.31 Å)", "Ge1": "4 U at 2.97 Å and 8 Ge (4 at 3.02 and 4 at 3.03 Å) [cuboctahedron]", "Ge2": "1 Fe at 2.36 Å, 2 Ge at 2.59 Å and 6 U (4 at 3.11 and 2 at 3.23 Å)", "Ge3 and Ge4": "2 Fe at 2.31 to 2.34 Å (129 to 131° apart), 6 Ge at 2.97 to 3.03 Å and 4 U at 3.00 to 3.25 Å"}, "shortest_distances_of_other_pairs_Å": {"U–U": 3.93}, "lowest_mixture_of_other_formulas": [{"formula": "UFe2Ge2", "space_group": "I4/mmm", "share_of_atoms": 0.417, "formation_energy_eV_per_atom": -0.274, "structure_is_from": "the Materials Project"}, {"formula": "UGe3", "space_group": "Pm-3m", "share_of_atoms": 0.333, "formation_energy_eV_per_atom": -0.318, "structure_is_from": "the Materials Project"}, {"formula": "UGe2", "space_group": "Cmmm", "share_of_atoms": 0.25, "formation_energy_eV_per_atom": -0.398, "structure_is_from": "the Materials Project"}], "energy_above_that_mixture_meV_per_atom": 9}, "measured": ["Measured at 293 K: a = 4.167 Å, b = 24.982 Å and c = 4.156 Å (Henriques et al., Inorganic Chemistry, 2015; COD 4344110). The relaxed volume is 2.8% larger. In the measured cell, the relaxed fractional coordinates put every atom within 0.07 Å of its measured place.", "The measured magnetic order is ferromagnetic, at 2 K, by magnetisation measurements, on a single crystal (Henriques et al., Inorganic Chemistry, 2015).", "The measured net moment is 3.3 μB per formula unit, at 2 K, by magnetisation measurements, on a single crystal (Henriques et al., Inorganic Chemistry, 2015). In U the orbital moment opposes the spin and is often the larger, so the measured moment can't be compared with a calculated spin, and any nearness of the two is chance.", "The measured Curie temperature is 62 K, on a single crystal (Henriques et al., Inorganic Chemistry, 2015).", "A real order can be non-collinear, or repeat over a longer distance than any of the few arrangements that are calculated.", "A measured moment includes the orbital part, which a calculation without spin–orbit coupling leaves out.", "Measured: net moment 0.275 μB/atom (at 2 K, by magnetisation measurements, on a single crystal).", "Measured: volume 18.02 Å³/atom (293 K, diffraction)."], "structure": {"cell": {"a": 4.166, "b": 25.148, "c": 4.246}, "sites": [["U", "2a", 0, 0, 0], ["U", "4j", 0, 0.3162, 0.5], ["Fe", "4i", 0, 0.1256, 0], ["Ge", "2c", 0.5, 0, 0.5], ["Ge", "4i", 0, 0.2193, 0], ["Ge", "4i", 0, 0.414, 0], ["Ge", "4j", 0, 0.0868, 0.5]], "relaxed_in": "r²SCAN", "before_relaxation": {"source": "a measured one from the Crystallography Open Database", "space_group": "Cmmm", "cell": {"a": 4.167, "b": 24.982, "c": 4.156}, "sites": [["U", "2a", 0, 0, 0], ["U", "4j", 0, 0.3164, 0.5], ["Fe", "4i", 0, 0.1282, 0], ["Ge", "2c", 0.5, 0, 0.5], ["Ge", "4i", 0, 0.2207, 0], ["Ge", "4i", 0, 0.4129, 0], ["Ge", "4j", 0, 0.0873, 0.5]]}}, "repeats": [{"of": "relaxation and ground state", "report": ["It gave no result. It was stopped before it finished."], "run_times": {"this_calculation": ["The learned potential PET-OMat, finite-difference Hessian to precondition DFT's relaxation, 10 runs: from 10 s (12 atoms) to 18 s (24 atoms) on 4 vCPUs, summing to 2.5 min."]}}], "notes_on_the_results": {"notes": ["The formation energy is relative to α-U, ferromagnetic bcc Fe and diamond Ge.", "The relaxed crystal is itself among the listed phases, one from the Materials Project, and the Materials Project or the COD lists a sample in its space group."]}, "run_times": {"relaxation_and_ground_state": ["r²SCAN single point, 26 runs: from 47 s (12 atoms, 42 k-points, spin-polarised) to 14 min (24 atoms, 120 k-points, spin-polarised, light settings) on 4 vCPUs, summing to 99 min.", "r²SCAN single point, 8 runs (spin-polarised): from 84 s (12 atoms, 200 k-points, light settings) to 7.2 min (24 atoms, 100 k-points, light settings) on 16 vCPUs, summing to 27 min.", "r²SCAN single point, 5 runs (24 atoms, spin-polarised): from 24 s to 81 s (both of those: 120 k-points, light settings) on one H100 GPU, summing to 3.6 min.", "r²SCAN single point (24 atoms, 240 k-points, spin-polarised): 19 min on 32 vCPUs (Intel Xeon).", "r²SCAN relaxation, with its SCF unconverged (12 atoms, 243 k-points, spin-polarised): 1.9 min on 16 vCPUs (AMD EPYC).", "r²SCAN relaxation, with its SCF unconverged (24 atoms, 96 k-points, spin-polarised): 29 s on one H100 GPU.", "r²SCAN relaxation, 5 runs (spin-polarised): from 12 min (24 atoms, 135 k-points, 7 steps) to 77 min (24 atoms, 96 k-points, 9 steps) on 16 vCPUs, summing to 2.3 h.", "r²SCAN relaxation, 2 runs (12 atoms, spin-polarised, 7 steps): 14 min (480 k-points) and 20 min (243 k-points) on 4 vCPUs.", "r²SCAN relaxation (24 atoms, 240 k-points, spin-polarised, 6 steps): 2.5 min on one H100 GPU.", "r²SCAN single point, with its SCF unconverged (24 atoms, 120 k-points, spin-polarised, light settings): 12 min on 4 vCPUs (AMD EPYC 9R45).", "r²SCAN single point with band energies (12 atoms, 480 k-points, bands at 179 k-points, spin-polarised): 65 s on 16 vCPUs (AMD EPYC).", "r²SCAN single point with density of states (12 atoms, 100 k-points, 800-point k-mesh for the density of states, spin-polarised): 54 s on 16 vCPUs (Intel Xeon).", "r²SCAN+SOC single point with density of states (12 atoms, 100 k-points, 800-point k-mesh for the density of states): 28 s on one H100 GPU.", "Together these used 64 vCPU-hours and 7.1 min of an H100."]}}